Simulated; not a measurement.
{"formula": "Pd5AgAs", "space_group": "P4/mmm", "property": "electric field gradients and quadrupole couplings", "method": {"name": "r²SCAN", "program": "dft", "known_error": "In our tests on 74 crystals, 83 quadrupole couplings of various elements lay typically 10% from the measured ones, and within 25% four times in five, though small ones can be far off."}, "notes": ["The gradients are for atoms at rest. Vzz is the tensor's principal value of largest size. A coupling is the size of eQVzz/h, for the isotope's tabulated quadrupole moment Q (Stone, IAEA, INDC(NDS)-0833, 2021). A site's number counts its element's sites in the structure's order."], "caution": "Some of these results are doubtful; see the notes after them.", "structure": {"cell": {"a": 4.003, "c": 6.986}, "sites": [["Pd", "1a", 0, 0, 0], ["Pd", "4i", 0, 0.5, 0.2903], ["Ag", "1c", 0.5, 0.5, 0], ["As", "1d", 0.5, 0.5, 0.5]], "relaxed_in": "r²SCAN", "starting_structure": "a calculated one from the Alexandria database"}, "values": {"sites": {"Pd1": {"Vzz_1e21_V_per_m2": null}, "Pd2": {"Vzz_1e21_V_per_m2": null}, "Ag": {"Vzz_1e21_V_per_m2": 2.61, "asymmetry": 0.0}, "As": {"Vzz_1e21_V_per_m2": 1.57, "asymmetry": 0.0, "Vzz_axis": "along c", "isotope": "75As", "quadrupole_coupling_size_MHz": 11.8, "highest_NQR_line_MHz": 5.91}}}, "ground_state": {"method": "r²SCAN", "program": "dft", "energy_above_hull_meV_per_atom": 24, "magnetic_order": "none"}, "notes_on_the_results": {"notes": ["In 10²¹ V/m², Vzz comes out as −0.73 (asymmetry 0.00) at Pd1 and −3.53 (asymmetry 0.75) at Pd2. That isn't given as a value, since it's what is left of large parts that cancel, on which our codes have disagreed.", "By Löwdin's projections, As's p orbital along the axis of Vzz holds 1.11 electrons, and the two across it 1.13 each on average. These counts move charge from anions to cations, so they compare only between sites with like neighbours, and to about 0.03 electron. In our tests an imbalance of under 0.2 electron followed the gradient poorly.", "At Ag, a coarser mesh of k-points may change the gradient by up to a quarter, or by 0.04 × 10²¹ V/m² where it is small.", "The remaining notes are on the crystal's structure and ground state.", "The crystal lies 24 meV per atom above another structure of this formula, one built by analogy in space group P4/mmm too but with its atoms arranged differently."]}, "run_times": {"this_property": ["r²SCAN single point with electric field gradients (7 atoms, 3,584 k-points): 11 s on 16 vCPUs (AMD EPYC).", "r²SCAN single point with electric field gradients (7 atoms, 1,690 k-points): 21 s on 4 vCPUs (AMD EPYC).", "r²SCAN single point (7 atoms, 810 k-points): 16 s on 4 vCPUs (AMD EPYC).", "Together these used 5.4 vCPU-minutes."]}}